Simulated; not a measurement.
{"formula": "CH6N8O5", "space_group": "P2_1/m", "property": "spin–orbit splittings at the band edges", "method": {"name": "r²SCAN with spin–orbit coupling", "program": "dft", "known_error": "In our tests on 11 semiconductors with no atom heavier than tellurium, r²SCAN's split-off energies were typically 5% under the measured ones (in Carrier and Wei, arXiv:cond-mat/0403409), while its gaps are usually too narrow, and its spin splittings have had only one test against measurement (Sakano et al., arXiv:1205.3005)."}, "notes": ["The bands, and so the gap, were made self-consistent with spin–orbit coupling, with no atom moved.", "The crystal has an inversion, which with time reversal keeps every level twofold, so no band's spins are split.", "Coordinates of k are in the reciprocal axes of the conventional cell.", "The remaining notes are on the crystal's structure and ground state.", "In a crystal of molecules, the gap in r²SCAN+rVV10 was typically 35 to 45% narrower than by G₀W₀ in our tests."], "values": {"r²SCAN_gap_without_the_coupling_eV": 3.54, "r²SCAN_gap_with_the_coupling_eV": 3.54, "valence_top_at": "zone-boundary point k = (0, 0, 0.5)", "conduction_bottom_at": "zone-boundary point k = (0, 0, 0.5)", "valence_spin_splitting_meV": 0, "valence_spin_splitting_coefficient_α_eV_Å": 0, "conduction_spin_splitting_meV": 0, "conduction_spin_splitting_coefficient_α_eV_Å": 0}, "structure": {"cell": {"a": 7.184, "b": 5.739, "c": 9.818, "beta": 110.46}, "sites": [["C", "2e", 0.094, 0.25, 0.1512], ["H", "2e", 0.034, 0.25, 0.7571], ["H", "2e", 0.2034, 0.25, 0.3713], ["H", "2e", 0.2539, 0.25, 0.0203], ["H", "2e", 0.2512, 0.25, 0.7635], ["H", "2e", 0.3965, 0.25, 0.2086], ["H", "2e", 0.9446, 0.25, 0.2943], ["O", "2e", 0.1698, 0.25, 0.8242], ["O", "2e", 0.3687, 0.25, 0.6057], ["O", "2e", 0.6893, 0.25, 0.7138], ["O", "2e", 0.6927, 0.25, 0.3113], ["O", "2e", 0.8822, 0.25, 0.5377], ["N", "2e", 0.0792, 0.25, 0.2809], ["N", "2e", 0.2626, 0.25, 0.1267], ["N", "2e", 0.5387, 0.25, 0.4637], ["N", "2e", 0.5414, 0.25, 0.6042], ["N", "2e", 0.5977, 0.25, 0.0094], ["N", "2e", 0.7173, 0.25, 0.4437], ["N", "2e", 0.7613, 0.25, 0.0291], ["N", "2e", 0.9306, 0.25, 0.0241]], "relaxed_in": "r²SCAN+rVV10", "starting_structure": "a measured one from the Crystallography Open Database"}, "ground_state": {"method": "r²SCAN+rVV10", "program": "dft", "energy_above_hull_meV_per_atom": 498, "magnetic_order": "none"}, "notes_on_the_results": {"notes": ["Without the coupling, neither edge is a threefold level that lies clear of the other bands, so no split-off energy is given."]}, "run_times": {"this_property": ["r²SCAN single point (40 atoms, 24 k-points): 11 s on 4 vCPUs (AMD EPYC).", "r²SCAN single point (40 atoms, 96 k-points): 8 s on 16 vCPUs (AMD EPYC).", "r²SCAN single point with band energies, 2 runs (40 atoms, 24 k-points): 10 s (bands at 41 k-points) and 14 s (bands at 85 k-points) on 16 vCPUs (AMD EPYC).", "r²SCAN+SOC single point with band energies (40 atoms, 24 k-points, with a search for the band edges over many further k-points): 23 s on 16 vCPUs (AMD EPYC).", "Together these used 15 vCPU-minutes."]}}